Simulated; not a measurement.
{"formula": "ScHf2Co3", "space_group": "P4/mmm", "property": "magnetic moments under pressure", "method": {"name": "r²SCAN, from cells of slightly less and more volume with the shape and atoms relaxed, at 0 K", "program": "dft", "known_error": "In our tests of r²SCAN on three strongly magnetic metals, the net moment's fall with pressure was within 12% of the measured one in two of them, but three times too small in YFe₂, and in 29 crystals whose d ln m/d ln V was 1 or more, another meta-GGA found no magnetic order in half, and typically differed by a factor of two in the rest."}, "notes": ["The values leave out spin–orbit coupling.", "The remaining notes are on the crystal's structure and ground state.", "r²SCAN can give a metal moments that are too large, or that the real one lacks, and can choose the wrong order."], "structure": {"cell": {"a": 3.16, "c": 9.502}, "sites": [["Sc", "1a", 0, 0, 0], ["Hf", "2g", 0, 0, 0.3317], ["Co", "1d", 0.5, 0.5, 0.5], ["Co", "2h", 0.5, 0.5, 0.1752]], "relaxed_in": "r²SCAN", "starting_structure": "a calculated one from the Alexandria database"}, "values": {"log_moment_slope_with_log_volume": 1.54, "hydrostatic_bulk_modulus_GPa": 136}, "ground_state": {"method": "r²SCAN", "program": "dft", "energy_above_hull_meV_per_atom": 0, "magnetic_order": "ferromagnetic"}, "notes_on_the_results": {"notes": ["With 2% less and more volume (steps of 0.02 in ln V), and the shape and atoms relaxed, in the same magnetic order, the pressure changes by +2.83 and −2.60 GPa, which is a bulk modulus of 136 GPa. Each 1% of volume changes a by 0.33% and c by 0.35%.", "The integral of the spin density's size, which is 0.96 μB per atom, changes by −3.07% when squeezed and by +3.09% when stretched, so d ln m/d ln V is 1.54. The net moment changes by +0.008 and −0.010 μB per formula unit."]}, "run_times": {"this_property": ["r²SCAN relaxation in a fixed cell, 5 runs (6 atoms, 968 k-points, spin-polarised): from 14 s (1 step) to 24 s (4 steps) on 16 vCPUs (Intel Xeon), summing to 95 s."]}}